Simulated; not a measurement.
{"formula": "NaHSO4", "space_group": "P2_1/c", "property": "phonon spectrum", "method": {"name": "harmonic phonons by finite displacements in r²SCAN", "program": "The DFT code for the forces and phonopy 4.13 for the interpolation, with our own scripts for the force constants and sums", "known_error": "In our tests of r²SCAN on insulators without moments, the highest optical frequency at Γ, without any longitudinal shift, was typically 1.3% from the measured one (91 crystals) and the entropy at 298 K 1.2% (62), with nine in ten within about 6 and 4%, but one soft polar mode was 30% too low."}, "notes": ["The force constants are from frozen waves at 8 distinct wavevectors, on a superlattice that is at least 10 Å across.", "The LO–TO splitting is from Born charges and ε∞ found by perturbation theory with r²SCAN.", "The optical frequencies at Γ are without the shift of the longitudinal modes.", "The sums over the modes are given whether or not the crystal survives to each temperature, and leave out anharmonicity and thermal expansion.", "An instability between the calculated wavevectors could be missed, as could a weak one to a uniform strain.", "The Debye temperature is that of a Debye spectrum with the same mean frequency, and can lie far from the usual one, which rests on the sound waves.", "The dispersion's lines are in the reciprocal axes of the conventional cell, and run from Γ up to the wave that doubles the primitive cell. A point with * is interpolated, which is least sure for the lowest branches, and can make a real mode imaginary. At ζ = 0 the longitudinal modes have their shift for that direction.", "Wavevectors q are in the reciprocal axes of the conventional cell.", "The remaining notes are on the crystal's structure and ground state.", "The gap in r²SCAN is typically 20 to 30% too narrow, by our tests."], "values": {"has_imaginary_modes": false, "highest_frequency_cm-1": 3235, "optical_frequencies_at_gamma_cm-1": [68, 75, 84, 92, 98, 100, 103, 104, 108, 119, 119, 126, 130, 131, 140, 140, 149, 164, 166, 167, 173, 178, 186, 187, 194, 195, 196, 202, 211, 213, 224, 238, 240, 412, 417, 422, 425, 425, 429, 445, 450, 548, 561, 566, 568, 575, 580, 580, 587, 597, 600, 604, 604, 784, 793, 793, 798, 834, 839, 843, 856, 1036, 1043, 1066, 1069, 1163, 1168, 1211, 1228, 1231, 1238, 1238, 1254, 1309, 1330, 1360, 1375, 3150, 3156, 3186, 3211], "highest_longitudinal_frequency_at_gamma_cm-1": 3235, "frequencies_at_zone_boundary_cm-1": {"q = (0, 0, 1/2)": [46, 46, 58, 58, 82, 82, 84, 84, 96, 96, 105, 105, 112, 112, 125, 125, 140, 140, 150, 150, 165, 165, 172, 172, 178, 178, 191, 191, 201, 201, 211, 211, 223, 223, 247, 247, 417, 417, 425, 425, 426, 426, 448, 448, 554, 554, 568, 568, 577, 577, 584, 584, 603, 603, 605, 605, 787, 787, 803, 803, 838, 838, 851, 851, 1039, 1039, 1069, 1069, 1187, 1187, 1228, 1228, 1240, 1240, 1256, 1256, 1319, 1319, 1369, 1369, 3153, 3153, 3199, 3199], "q = (0, 1/2, 1/2)": [53, 53, 67, 67, 70, 70, 78, 78, 96, 96, 112, 112, 114, 114, 137, 137, 140, 140, 149, 149, 157, 157, 177, 177, 183, 183, 193, 193, 204, 204, 205, 205, 216, 216, 235, 235, 417, 417, 423, 423, 427, 427, 447, 447, 558, 558, 570, 570, 581, 581, 582, 582, 602, 602, 605, 605, 790, 790, 793, 793, 842, 842, 857, 857, 1039, 1039, 1072, 1072, 1190, 1190, 1206, 1206, 1240, 1240, 1263, 1263, 1322, 1322, 1366, 1366, 3154, 3154, 3214, 3214], "q = (1/2, 0, 0)": [55, 69, 69, 73, 82, 85, 92, 95, 96, 100, 107, 110, 114, 119, 128, 129, 140, 142, 148, 151, 155, 156, 164, 165, 176, 186, 189, 197, 200, 202, 203, 209, 210, 222, 225, 240, 412, 415, 424, 424, 426, 426, 444, 455, 547, 563, 568, 570, 577, 583, 583, 583, 598, 598, 603, 609, 785, 789, 791, 797, 826, 853, 853, 854, 1035, 1044, 1074, 1077, 1159, 1178, 1189, 1209, 1231, 1248, 1256, 1259, 1330, 1358, 1376, 1380, 3149, 3155, 3196, 3212], "q = (0, 1/2, 0)": [58, 58, 64, 64, 69, 69, 81, 81, 99, 99, 105, 105, 112, 112, 134, 134, 144, 144, 150, 150, 161, 161, 170, 170, 181, 181, 195, 195, 199, 199, 205, 205, 218, 218, 243, 243, 416, 416, 424, 424, 427, 427, 448, 448, 554, 554, 571, 571, 580, 580, 585, 585, 600, 600, 604, 604, 787, 787, 795, 795, 839, 839, 864, 864, 1038, 1038, 1074, 1074, 1164, 1164, 1228, 1228, 1235, 1235, 1261, 1261, 1322, 1322, 1368, 1368, 3154, 3154, 3226, 3226], "q = (1/2, 0, 1/2)": [67, 67, 73, 73, 82, 82, 98, 98, 105, 105, 109, 109, 114, 114, 124, 124, 137, 137, 146, 146, 167, 167, 172, 172, 176, 176, 190, 190, 198, 198, 204, 204, 211, 211, 233, 233, 415, 415, 423, 423, 426, 426, 449, 449, 555, 555, 570, 570, 579, 579, 585, 585, 598, 598, 605, 605, 788, 788, 793, 793, 837, 837, 856, 856, 1039, 1039, 1079, 1079, 1171, 1171, 1197, 1197, 1240, 1240, 1258, 1258, 1342, 1342, 1381, 1381, 3152, 3152, 3206, 3206], "q = (1/2, 1/2, 1/2)": [70, 70, 79, 79, 80, 80, 96, 96, 98, 98, 108, 108, 113, 113, 132, 132, 136, 136, 146, 146, 156, 156, 169, 169, 169, 169, 192, 192, 204, 204, 204, 204, 214, 214, 234, 234, 420, 420, 421, 421, 424, 424, 447, 447, 560, 560, 567, 567, 579, 579, 584, 584, 599, 599, 605, 605, 790, 790, 791, 791, 833, 833, 861, 861, 1040, 1040, 1080, 1080, 1177, 1177, 1188, 1188, 1241, 1241, 1267, 1267, 1333, 1333, 1376, 1376, 3153, 3153, 3208, 3208], "q = (1/2, 1/2, 0)": [73, 73, 77, 77, 81, 81, 85, 85, 98, 98, 110, 110, 114, 114, 129, 129, 138, 138, 146, 146, 157, 157, 165, 165, 185, 185, 186, 186, 204, 204, 208, 208, 209, 209, 234, 234, 418, 418, 422, 422, 425, 425, 447, 447, 558, 558, 569, 569, 579, 579, 584, 584, 599, 599, 606, 606, 787, 787, 795, 795, 832, 832, 862, 862, 1039, 1039, 1078, 1078, 1166, 1166, 1199, 1199, 1240, 1240, 1266, 1266, 1336, 1336, 1375, 1375, 3152, 3152, 3208, 3208]}, "dispersion_cm-1": {"(ζ, 0, 0)": {"ζ = 0": [0, 0, 0, 68, 75, 84, 92, 100, 101, 103, 104, 108, 119, 119, 126, 130, 131, 140, 140, 149, 164, 166, 167, 178, 180, 186, 190, 194, 195, 196, 211, 213, 224, 238, 240, 250, 412, 417, 422, 425, 425, 429, 446, 450, 548, 561, 567, 568, 575, 580, 582, 587, 600, 601, 604, 604, 784, 793, 798, 801, 834, 839, 847, 856, 1036, 1043, 1066, 1072, 1163, 1174, 1211, 1231, 1238, 1238, 1243, 1254, 1309, 1360, 1375, 1378, 3150, 3156, 3186, 3224], "ζ = 1/4*": [41, 47, 77, 78, 81, 85, 85, 94, 95, 99, 100, 103, 112, 119, 119, 132, 135, 140, 143, 152, 160, 165, 170, 174, 177, 179, 192, 195, 202, 202, 207, 210, 214, 231, 237, 240, 411, 415, 424, 424, 425, 427, 445, 452, 547, 562, 567, 570, 576, 582, 583, 586, 599, 599, 604, 607, 787, 789, 792, 800, 832, 843, 851, 857, 1036, 1043, 1072, 1073, 1161, 1176, 1198, 1227, 1233, 1246, 1247, 1252, 1319, 1359, 1377, 1378, 3150, 3155, 3192, 3218], "ζ = 1/2": [55, 69, 69, 73, 82, 85, 92, 95, 96, 100, 107, 110, 114, 119, 128, 129, 140, 142, 148, 151, 155, 156, 164, 165, 176, 186, 189, 197, 200, 202, 203, 209, 210, 222, 225, 240, 412, 415, 424, 424, 426, 426, 444, 455, 547, 563, 568, 570, 577, 583, 583, 583, 598, 598, 603, 609, 785, 789, 791, 797, 826, 853, 853, 854, 1035, 1044, 1074, 1077, 1159, 1178, 1189, 1209, 1231, 1248, 1256, 1259, 1330, 1358, 1376, 1380, 3149, 3155, 3196, 3212]}, "(0, ζ, 0)": {"ζ = 0": [0, 0, 0, 68, 75, 85, 92, 98, 100, 104, 105, 108, 119, 119, 129, 131, 136, 140, 140, 149, 164, 167, 168, 173, 178, 186, 187, 194, 196, 202, 211, 213, 219, 224, 241, 248, 412, 417, 423, 425, 425, 429, 445, 453, 548, 561, 566, 572, 580, 580, 583, 587, 597, 604, 604, 604, 784, 793, 794, 798, 839, 843, 856, 866, 1036, 1043, 1069, 1078, 1163, 1168, 1211, 1228, 1238, 1238, 1254, 1270, 1315, 1330, 1360, 1375, 3150, 3156, 3211, 3235], "ζ = 1/4*": [31, 34, 42, 70, 73, 81, 86, 93, 99, 102, 105, 109, 112, 113, 129, 137, 139, 141, 145, 154, 159, 165, 168, 174, 177, 185, 191, 195, 196, 202, 206, 212, 218, 220, 242, 246, 413, 419, 421, 426, 426, 427, 446, 451, 550, 558, 568, 572, 580, 580, 584, 586, 598, 603, 604, 605, 785, 792, 794, 797, 839, 841, 859, 865, 1036, 1041, 1071, 1077, 1163, 1166, 1218, 1226, 1235, 1248, 1249, 1268, 1317, 1328, 1363, 1373, 3151, 3155, 3216, 3233], "ζ = 1/2": [58, 58, 64, 64, 69, 69, 81, 81, 99, 99, 105, 105, 112, 112, 134, 134, 144, 144, 150, 150, 161, 161, 170, 170, 181, 181, 195, 195, 199, 199, 205, 205, 218, 218, 243, 243, 416, 416, 424, 424, 427, 427, 448, 448, 554, 554, 571, 571, 580, 580, 585, 585, 600, 600, 604, 604, 787, 787, 795, 795, 839, 839, 864, 864, 1038, 1038, 1074, 1074, 1164, 1164, 1228, 1228, 1235, 1235, 1261, 1261, 1322, 1322, 1368, 1368, 3154, 3154, 3226, 3226]}, "(0, 0, ζ)": {"ζ = 0": [0, 0, 0, 68, 75, 84, 92, 98, 100, 103, 104, 108, 119, 119, 126, 130, 131, 140, 144, 149, 164, 166, 167, 174, 178, 186, 192, 194, 195, 196, 211, 213, 224, 224, 238, 258, 417, 418, 422, 425, 425, 429, 446, 450, 548, 561, 567, 568, 575, 580, 580, 587, 600, 604, 604, 607, 784, 793, 798, 805, 834, 839, 850, 856, 1036, 1043, 1066, 1074, 1163, 1211, 1225, 1231, 1238, 1238, 1254, 1257, 1309, 1331, 1360, 1375, 3150, 3156, 3186, 3213], "ζ = 1/4*": [25, 28, 43, 64, 76, 81, 85, 95, 100, 103, 107, 109, 109, 121, 123, 127, 134, 143, 143, 154, 158, 168, 168, 174, 178, 182, 188, 195, 197, 201, 209, 213, 223, 224, 241, 255, 417, 418, 423, 425, 425, 428, 446, 449, 550, 559, 568, 569, 576, 578, 582, 586, 601, 604, 604, 606, 784, 790, 800, 805, 835, 840, 850, 854, 1037, 1042, 1067, 1072, 1170, 1203, 1225, 1230, 1239, 1239, 1254, 1257, 1312, 1327, 1363, 1374, 3151, 3155, 3190, 3209], "ζ = 1/2": [46, 46, 58, 58, 82, 82, 84, 84, 96, 96, 105, 105, 112, 112, 125, 125, 140, 140, 150, 150, 165, 165, 172, 172, 178, 178, 191, 191, 201, 201, 211, 211, 223, 223, 247, 247, 417, 417, 425, 425, 426, 426, 448, 448, 554, 554, 568, 568, 577, 577, 584, 584, 603, 603, 605, 605, 787, 787, 803, 803, 838, 838, 851, 851, 1039, 1039, 1069, 1069, 1187, 1187, 1228, 1228, 1240, 1240, 1256, 1256, 1319, 1319, 1369, 1369, 3153, 3153, 3199, 3199]}}, "density_of_states": {"bin_width_cm-1": 200, "percent_of_modes": [34, 8, 20, 8, 5, 8, 11, 0, 0, 0, 0, 0, 0, 0, 0, 3, 2]}, "mean_frequency_cm-1": 646, "mean_frequency_by_element_cm-1": {"Na": 171, "H": 1661, "S": 677, "O": 504}, "debye_temperature_of_the_mean_frequency_K": 1240, "widest_gap_cm-1": 1765, "branch_groups": [{"branches": 36, "range_cm-1": [0, 258], "kinetic_energy_percent": {"O": 55, "Na": 33, "S": 11}}, {"branches": 6, "range_cm-1": [411, 429], "kinetic_energy_percent": {"O": 94}}, {"branches": 2, "range_cm-1": [444, 455], "kinetic_energy_percent": {"O": 93}}, {"branches": 8, "range_cm-1": [547, 587], "kinetic_energy_percent": {"O": 76, "S": 20}}, {"branches": 4, "range_cm-1": [597, 609], "kinetic_energy_percent": {"O": 81, "S": 18}}, {"branches": 4, "range_cm-1": [784, 810], "kinetic_energy_percent": {"H": 87, "O": 11}}, {"branches": 4, "range_cm-1": [826, 866], "kinetic_energy_percent": {"O": 64, "S": 32}}, {"branches": 2, "range_cm-1": [1035, 1044], "kinetic_energy_percent": {"O": 84, "S": 14}}, {"branches": 2, "range_cm-1": [1066, 1083], "kinetic_energy_percent": {"O": 81, "S": 19}}, {"branches": 8, "range_cm-1": [1159, 1273], "kinetic_energy_percent": {"O": 52, "S": 35, "H": 14}}, {"branches": 4, "range_cm-1": [1309, 1384], "kinetic_energy_percent": {"H": 61, "S": 20, "O": 19}}, {"branches": 2, "range_cm-1": [3149, 3157], "kinetic_energy_percent": {"H": 94}}, {"branches": 2, "range_cm-1": [3186, 3235], "kinetic_energy_percent": {"H": 94}}], "zero_point_energy_meV_per_atom": 120.2, "vibrational_free_energy_meV_per_atom": {"50 K": 120, "100 K": 118, "200 K": 108, "298 K": 93, "600 K": 16, "1000 K": -134}, "vibrational_entropy_J_per_K_mol_atoms": {"50 K": 1.8, "100 K": 5.7, "200 K": 12.5, "298 K": 17.9, "600 K": 30.3, "1000 K": 41.2}, "isochoric_heat_capacity_J_per_K_mol_atoms": {"50 K": 3.7, "100 K": 7.7, "200 K": 12.1, "298 K": 15.1, "600 K": 20.0, "1000 K": 22.4}, "isochoric_specific_heat_at_298_K_J_per_g_K": 0.878, "mean_on_site_force_constant_N_per_m": {"Na": 44, "H": 231, "S": 1284, "O": 408}, "rms_displacement_along_one_axis_at_298_K_Å": {"Na": 0.137, "H": 0.175, "S": 0.111, "O": 0.141}, "rms_displacement_along_one_axis_at_0_K_Å": {"Na": 0.07, "H": 0.132, "S": 0.048, "O": 0.069}, "rms_displacement_by_axis_at_298_K_Å": {"Na": {"a": 0.136, "b": 0.14, "c": 0.137}, "H": {"a": 0.183, "b": 0.148, "c": 0.186}, "S": {"a": 0.111, "b": 0.113, "c": 0.111}, "O": {"a": 0.143, "b": 0.14, "c": 0.142}}}, "measured": ["Measured on NaHSO4 (triclinic, P-1): standard entropy 16.1 J/(K·mol of atoms) (298 K).", "Measured on NaHSO4 (P-1): standard entropy 113 J/(mol K) (298 K).", "Measured on NaHSO4 (P-1): standard entropy 113 J/(mol K), or 16.14 J/(K·mol of atoms) (298 K)."], "structure": {"cell": {"a": 5.128, "b": 7.522, "c": 9.292, "beta": 113.06}, "sites": [["Na", "4e", 0.0132, 0.0059, 0.2968], ["H", "4e", 0.3885, 0.542, 0.6256], ["S", "4e", 0.4038, 0.2244, 0.0628], ["O", "4e", 0.2291, 0.1237, 0.5607], ["O", "4e", 0.2831, 0.067, 0.1323], ["O", "4e", 0.2983, 0.7447, 0.3349], ["O", "4e", 0.3641, 0.1698, 0.9038]], "relaxed_in": "r²SCAN", "starting_structure": "a calculated one from the Materials Project"}, "ground_state": {"method": "r²SCAN", "program": "dft", "energy_above_hull_meV_per_atom": 0, "magnetic_order": "none"}, "notes_on_the_results": {"notes": ["The zone's boundary is listed only where a wave doubles the cell. The softest mode there has 56% of its kinetic energy on O, 26% on S and 17% on Na. O moves furthest."]}, "run_times": {"this_property": ["r²SCAN single point, 43 runs (28 atoms, 32 k-points): 19 to 26 s each on 4 vCPUs (AMD EPYC), summing to 16 min.", "r²SCAN single point, 148 runs (56 atoms, 16 k-points): 8 to 19 s each on 16 vCPUs (AMD EPYC), summing to 35 min.", "r²SCAN DFPT permittivity and Born charges with their ground state (28 atoms, 36 k-points, further k-points of its own for the field's response): 14 s on 16 vCPUs (AMD EPYC).", "phonopy, phonon spectrum and thermal properties from given force constants (28 atoms): 7 s on 4 vCPUs (AMD EPYC).", "phonopy, phonon density of states from given force constants (28 atoms): 4 s on 4 vCPUs (AMD EPYC).", "phonopy, phonon dispersion from given force constants (28 atoms): 2 s on 4 vCPUs (AMD EPYC).", "Together these used 11 vCPU-hours."]}}